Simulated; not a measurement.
{"formula": "La2NiRh3Sb4", "space_group": "P-4m2", "property": "electric field gradients and quadrupole couplings", "method": {"name": "r²SCAN", "program": "our DFT code", "known_error": "In our tests on 74 crystals, 83 quadrupole couplings of various elements lay typically 10% from the measured ones, and within 25% four times in five, though small ones can be far off."}, "notes": ["The gradients are for atoms at rest. Vzz is the tensor's principal value of largest size. A coupling is the size of eQVzz/h, for the isotope's tabulated quadrupole moment Q (Stone, IAEA, INDC(NDS)-0833, 2021). A site's number counts its element's sites in the structure's order.", "Spin–orbit coupling is left out, which can move the gradients at and beside Sb. In our tests it moved some heavy elements' by next to nothing, and Bi's in Bi₂Se₃ by over half.", "The gradient at Ni is less sure than the known error says. In our repeats of gradients over 0.3 × 10²¹ V/m² that passed our other checks, our DFT code's and VASP's sizes differed by over a quarter at 17 of 48 sites of Ni and 12 of 44 of Ir, against 4% of all others."], "caution": "Some of these results are doubtful; see the notes after them.", "structure": {"cell": {"a": 4.576, "c": 10.29}, "sites": [["La", "2g", 0, 0.5, 0.2421], ["Ni", "1a", 0, 0, 0], ["Rh", "1b", 0.5, 0.5, 0], ["Rh", "2g", 0, 0.5, 0.6223], ["Sb", "1c", 0.5, 0.5, 0.5], ["Sb", "1d", 0, 0, 0.5], ["Sb", "2g", 0, 0.5, 0.8758]], "relaxed_in": "r²SCAN", "starting_structure": "a calculated one from the Alexandria database"}, "values": {"sites": {"La": {"Vzz_1e21_V_per_m2": 2.36, "asymmetry": 0.8, "isotope": "139La", "quadrupole_coupling_size_MHz": 11.8, "highest_NQR_line_MHz": 2.35}, "Ni": {"Vzz_1e21_V_per_m2": -0.27, "asymmetry": 0.0, "isotope": "61Ni", "quadrupole_coupling_size_MHz": 1.05, "highest_NQR_line_MHz": 0.524}, "Rh1": {"Vzz_1e21_V_per_m2": -1.01, "asymmetry": 0.0}, "Rh2": {"Vzz_1e21_V_per_m2": -2.96, "asymmetry": 0.2}, "Sb1": {"Vzz_1e21_V_per_m2": -15.6, "asymmetry": 0.0, "Vzz_axis": "along c", "isotope": "121Sb", "quadrupole_coupling_size_MHz": 205, "highest_NQR_line_MHz": 61.4}, "Sb2": {"Vzz_1e21_V_per_m2": -16.1, "asymmetry": 0.0, "Vzz_axis": "along c", "isotope": "121Sb", "quadrupole_coupling_size_MHz": 212, "highest_NQR_line_MHz": 63.6}, "Sb3": {"Vzz_1e21_V_per_m2": -2.24, "asymmetry": 0.46, "Vzz_axis": "at right angles to c", "isotope": "121Sb", "quadrupole_coupling_size_MHz": 29.4, "highest_NQR_line_MHz": 8.5}}}, "ground_state": {"method": "r²SCAN", "program": "our DFT code", "energy_above_hull_meV_per_atom": 13, "magnetic_order": "none"}, "notes_on_the_results": {"notes": ["By Löwdin's projections, Sb1's p orbital along the axis of Vzz holds 1.25 electrons, and the two across it 1.05 each on average; Sb2's p orbital along the axis of Vzz holds 1.25 electrons, and the two across it 1.05 each on average; Sb3's p orbital along the axis of Vzz holds 1.18 electrons, and the two across it 1.20 each on average. These counts move charge from anions to cations, so they compare only between sites with like neighbours, and to about 0.03 electron. In our tests such counts followed large changes of a gradient, but not always those of about 10%.", "At La, Ni, Rh1 and Rh2, a coarser mesh of k-points may change the gradient by up to a quarter, or by 0.04 × 10²¹ V/m² where it is small.", "Where the asymmetry is near 1, Vzz's sign and axis say little."]}, "run_times": {"this_property": ["Our DFT code, r²SCAN single point with electric field gradients, 2 runs (10 atoms): 22 s (968 k-points) and 41 s (1,800 k-points) on 16 vCPUs (AMD EPYC).", "Our DFT code, r²SCAN single point (10 atoms, 432 k-points): 60 s on 4 vCPUs (AMD EPYC).", "Together these used 21 vCPU-minutes."]}}